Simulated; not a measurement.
{"formula": "NdCu3Fe4O12", "space_group": "Im-3", "property": "orbital make-up of the electronic states", "method": {"name": "r²SCAN+U (U = 3 eV on Cu and 2.5 eV on Fe), with Löwdin's projections of the states", "program": "our DFT code", "known_error": "In our tests on eleven compounds of Cr to Ni, VASP's U, which acts on other orbitals than our DFT code's, gave the d states 1 to 9 points more of the valence edge, in one made the lowest empty state another band's, and moved the d states' centre up by up to 0.4 eV and the anion's p down by up to 0.6 in the five where those were compared, while another choice of orbitals often changes a share by 10 to 60% of itself."}, "notes": ["Our DFT code projects the states on free atoms' orbitals, made orthogonal by Löwdin's method, and our own script averages over energy, so counts and shares are approximate.", "A shell's centre is the mean energy of the middle 80% of its filled states, over all its element's atoms, and its marks are the means around their 10% and 90% points. Its count includes its share of the bonds, so a formally empty shell has one too.", "What a shell has below the lowest energy that is counted, as in the 2s bands of N, O and F, is left out, so its count can be short.", "Energies are from the valence-band top, and states are counted down to −12 eV. A shell may have gaps between its marks, so its centre is a mean and needn't be a level. Weight in a distant band can pull a mark far out, and the centre too.", "The U lowers the filled states of the shell that it acts on and raises the empty ones, so these figures depend on its size.", "The shares of the highest filled and the lowest empty state are means over any states that are degenerate with them. Those within 0.3 eV can differ, since a flatter band nearby can outweigh that state.", "The rest of the states lies in shells that aren't named, such as most elements' outer s, or in no orbital, as between the atoms. Most metals' empty p shells aren't projected on, so their neighbours' counts and shares take in part of that weight.", "The d shell of Nd is wide enough to take in part of the neighbours' states, so its weight in the filled states can be too high.", "The remaining notes are on the crystal's structure and ground state.", "The measured crystal that matches it was made under high pressure, and may be only metastable at normal pressure.", "Nd is calculated as trivalent, with its 4f electrons held in the core, so their moment and levels are left out. Its PAW file is pslibrary's, regenerated with an added f projector that was set by agreement with VASP.", "In our tests on oxides, the gap in r²SCAN with a U missed measured ones by 0.5 eV on average, and was about as often too wide as too narrow.", "r²SCAN+U can choose the wrong magnetic order, or give one to a crystal that really has none."], "caution": "The crystal's structure or ground state is in some doubt; see the notes after the results.", "values": {"filled_shells": {"Nd 5d": {"electrons_per_atom": 1.2, "centre_eV": -3.15, "lower_mark_eV": -6.2, "upper_mark_eV": -1.0}, "Cu 3d": {"electrons_per_atom": 9.1, "centre_eV": -3.91, "lower_mark_eV": -5.6, "upper_mark_eV": -1.9}, "Fe 3d": {"electrons_per_atom": 5.6, "centre_eV": -5.52, "lower_mark_eV": -6.8, "upper_mark_eV": -1.5}, "O 2p": {"electrons_per_atom": 5.0, "centre_eV": -2.92, "lower_mark_eV": -6.0, "upper_mark_eV": -0.6}}, "shares_within_0.3_eV_of_the_valence_band_top_percent": {"O 2p": 74, "Fe 3d": 18, "Cu 3d": 4, "the rest": 3}, "shares_within_0.3_eV_of_the_conduction_band_bottom_percent": {"O 2p": 52, "Cu 3d": 33, "Fe 3d": 9, "Nd 5d": 1, "the rest": 4}, "shares_of_the_highest_filled_state_percent": {"O 2p": 77, "Fe 3d": 16, "Cu 3d": 4, "the rest": 3}, "shares_of_the_lowest_empty_state_percent": {"O 2p": 48, "Cu 3d": 36, "Fe 3d": 10, "Nd 5d": 1, "the rest": 5}}, "structure": {"cell": {"a": 7.404}, "sites": [["Nd", "2a", 0, 0, 0], ["Cu", "6b", 0, 0.5, 0.5], ["Fe", "8c", 0.25, 0.25, 0.25], ["O", "24g", 0, 0.1668, 0.3105]], "relaxed_in": "r²SCAN+U (U = 3 eV on Cu and 2.5 eV on Fe)", "starting_structure": "a measured one from the Crystallography Open Database"}, "ground_state": {"method": "r²SCAN+U", "program": "our DFT code", "energy_above_hull_meV_per_atom": 21, "magnetic_order_without_4f_moments": "antiferromagnetic"}, "notes_on_the_results": {"notes": ["The remaining notes are on the crystal's structure and ground state.", "The electrons with a U may settle in several states, and this is the lowest that a search found in this cell."]}, "run_times": {"this_property": ["Our DFT code, r²SCAN+U single point with density of states (40 atoms, 4×4×4 k-mesh, 8×8×8 k-mesh for the density of states, spin-polarised): 68 s on 16 vCPUs (AMD EPYC)."]}}